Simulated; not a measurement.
{"property": "core-level binding energies and their shifts (XPS)", "surface": "amorphous SiO₂ with 4.1 OH per nm²", "species": "HfCp(NMe2)3 ((cyclopentadienyl)tris(dimethylamido)hafnium), after a reaction on the surface. It has become C11H24HfN3 (with H from the slab, bonded to the surface's O). Within the slab 1 O–H bond opened.", "structure_from": "r²SCAN+rVV10 in our DFT code relaxed it, after a search with a learned potential. That search was for the whole adsorbate and met this product on the way, so other products may lie lower, and the barrier to it wasn't calculated. In that functional it lies at -2.60 eV from the clean slab and the free adsorbate.", "series": ["Core levels of the products of the adsorption of compounds of Hf on amorphous SiO₂ with 4.1 OH per nm², changing the ligands", "Core levels of the products of the adsorption of HfCp(NMe2)3 on hydroxylated amorphous oxides, changing the oxide", "Core levels of the products of the adsorption of HfCp(NMe2)3 on hydroxylated SiO₂, changing its form and face", "Core levels of the products of the adsorption of HfCp(NMe2)3 on the metals, nitrides and oxides that meet in selective deposition, changing the surface", "Core levels of the products of the adsorption of HfCp(NMe2)3 on amorphous SiO₂, changing how the surface is ended"], "slab": "The slab was cut from a glass that the learned potential PET-MAD-S 1.6 quenched from the melt, and that r²SCAN+rVV10 relaxed to zero stress. Its lower part is held, and the cut bonds there are capped with H or OH. That potential chose which silanols to condense, and annealed the top, and r²SCAN+rVV10 then chose among several forms. Here its cell has 60 O, 29 Si, 35 H, Hf, 11 C and 3 N in all, on 1.45 nm², which makes 0.69 of the added species per nm². This is one patch of 1.5 nm² of one glass, whose sites differ from each other and from other patches'. It has strained small rings, and hollows about 5 Å deep. The clean face is metastable, as a rearranged form of a slab of 101 atoms lies about 1.6 eV lower in r²SCAN+rVV10.", "definition": "A binding energy is the energy that takes one electron out of that atom's core shell, with the other electrons relaxed and the nuclei held, as in the main line of an X-ray photoelectron spectrum (XPS). It counts from the clean face's vacuum level, with the substrate's own lines held where they are on the clean face, as spectra are aligned in practice. A measured spectrum counts from the sample's Fermi level, and so lies several eV lower, so it's the distances between the lines here, the substrate's included, that compare with one. A shift is this line less the other, so that a positive one is a higher binding energy. Its initial-state part is the change in the depth of the shell's Kohn–Sham level without a hole, and its final-state part is the rest, which is negative where the hole is better screened. Satellites, multiplets and vibrations are left out.", "method": "Plane-wave PAW DFT in VASP 6.6.1, in r²SCAN, HSE06 and PBEsol, all on that one structure, with a cutoff of 450 eV, real-space projectors, Gaussian smearing of 0.05 eV, the Γ point, and the Coulomb kernel cut off across the vacuum. The PAW files are O, Si_GW, H, Hf_sv_GW, C and N_GW. Each energy is the difference of two self-consistent total energies, with and without the hole (ΔSCF). The hole is spherical and has no spin, and the rest of the core is frozen. The runs have no spin. The electron leaves the slab. Our own classical correction turns the thin slab, with a hole in every cell, into a thick solid with one hole. It treats the hole as a charge in a layered dielectric (after Komsa and Pasquarello, Phys. Rev. Lett. 110, 095505, 2013), whose permittivity is the slab's own answer to a field in r²SCAN. With a hole the bands' fillings are held, with few or no empty bands, so VASP's warnings of too few bands and of their order are expected. The energy is minimised until a step gains under 3 meV, or for at most 16 steps (twice, if those still gain over 30), in PBEsol from the ground state's orbitals, and then in each other functional from the last one's. That aims at the state which grows out of the ground state, though where the hole pulls an empty level down, electrons can drift into it. Charges are Bader's, from critic2, and count the hole's own. They're only a rough guide to a shift, since a hole makes its atom's basin swell, and the border between two atoms of one element moves easily. So a species' gain of Bader electrons overstates what the hole draws from the slab, most of all where its atom is bonded to the surface. A bond here is a distance within about 0.4 Å of the sum of two covalent radii.", "scale": "The calculation gives only differences, so each functional is made to match one measured line of each element, which no shift depends on: Hf 4f7/2 at 14.2 eV from the Fermi level in hafnium (as given by the X-Ray Data Booklet), with HSE06 made to match r²SCAN on HfCl4 gas instead; N 1s at 405.52 eV in NH3 gas (as given by Jana and Herbert, 2023); C 1s at 290.84 eV in CH4 gas (as given by Wang and Chong, 2025); O 1s at 539.9 eV in H2O gas (as given by Ozaki et al., 2016); Si 2p3/2 at 107.1 eV in SiH4 gas (our estimate from the 107.3 eV that Ozaki et al., 2016 give for Si 2p, which we take for the doublet's centre). ", "known_errors": "Our lab check was on OH, water and small molecules on oxides, half of them on TiO₂. r²SCAN missed 14 measured shifts between two lines of one element in one sample by 0.30 eV on average, or 11% of their mean size (HSE06 by 0.31 eV and PBEsol by 0.29 eV), and by 1.1 at most, and had the right sign in 14 of the 14 of 0.2 eV or more. It missed 4 distances between lines of unlike elements by 0.34 eV on average, or 0.16% (HSE06 by 0.26 eV and PBEsol by 0.53 eV), and by 0.5 at most. That met our own marks. It had no case like this one, with such a species on this sort of substrate, so these values' errors may be larger. A transition metal's own line in a compound is less sure: r²SCAN missed 6 measured shifts of Ti, Cr, Fe and Co between gases by 0.45 eV on average, or 18% (HSE06 by 0.30 eV). The scale of Hf is set in a metallic crystal, and carries over to other materials less well. On such scales r²SCAN's binding energies of gases were off from measurements by -0.1 to +0.1 eV for Sn, -1.2 to -0.3 eV for Ti, -1.1 to -0.3 eV for Cr, +0.3 to +0.4 eV for Fe and +0.2 to +0.9 eV for Co (at most 0.3%), and no other element was tested. A distance between such a line and another element's has that error too, and shifts between like compounds should be surer. On the molecules by which we chose the PAW files, r²SCAN's shifts differed on average from those of all-electron PySCF, whose whole core relaxes, by 0.04 eV for Hf (2%; 3 molecules; 0.25 eV in the final-state part alone), 0.04 eV for N (1%; 8 molecules; 0.02 eV in the final-state part alone), 0.05 eV for C (1%; 10 molecules; 0.03 eV in the final-state part alone), 0.03 eV for O (2%; 8 molecules; 0.05 eV in the final-state part alone) and 0.18 eV for Si (7%; 6 molecules; 0.11 eV in the final-state part alone). In tests on a few insulators and semiconductors, a line moved by 0.03 eV on average and 0.16 at most with the holes twice as far apart, at the same coverage (21 holes, in PBEsol); by 0.03 eV on average and 0.10 at most with a thicker slab (9 holes, in PBEsol); by 0.01 eV on average and 0.08 at most with a finer k-mesh (15 holes, in PBEsol); by 0.03 eV on average and 0.13 at most with a cutoff of 600 eV and exact projectors (9 holes, in r²SCAN). Between our thin slabs of one compound, the distance of the substrate's own lines from each other varies by up to about 0.4 eV (0.7 in SrTiO₃). No shift of a surface species from a free molecule was checked against measurements, and such a one also has the error of the face's vacuum level. The lines are for this coverage, and include the field of the species in the other cells. In three PBEsol tests outside metals, a quarter of the coverage moved a line by 0.14 to 0.37 eV, or 14 to 27% of the species' change to the vacuum level. A line also depends on its structure: bonds 0.02 Å shorter moved one molecule's Hf 4f by 0.22 eV.", "substrate": {"about": "Its own lines are of a hole on one atom near the clean slab's middle, which is only 5 Å under its outermost atoms, moved by their initial-state shifts to the mean of that element's atoms there.", "binding_energy_eV": {"Si 2p3/2": {"r²SCAN": 108.86, "HSE06": 108.91, "PBEsol": 108.59}, "O 1s": {"r²SCAN": 538.2, "HSE06": 538.17, "PBEsol": 538.16}}, "standard_deviation_of_those_atoms'_levels_in_r²SCAN_eV": {"Si": 0.18, "O": 0.16}, "electronic_permittivity_in_the_slab's_middle_in_r²SCAN": 2.3, "change_of_the_vacuum_level_from_the_clean_face's_in_r²SCAN_eV": -0.48}, "lines": [{"line": "Hf 4f7/2", "atom": "Hf1", "which_is": "Hf in C11H24HfN3, bonded to 3 N and 5 C, and to O of the surface", "atoms_like_it_with_itself": 1, "bond_lengths_ang": {"N": [2.05, 2.16, 2.51], "C": [2.5, 2.5, 2.51, 2.52, 2.52], "surface O": [2.05]}, "height_over_the_clean_face's_outermost_heavy_atom_ang": 1.0, "binding_energy_eV": {"r²SCAN": 21.19, "HSE06": 21.15, "PBEsol": 20.86}, "shifts": [{"from": "free HfCp(NMe2)3's Hf bonded to 3 N and 5 C", "eV": {"r²SCAN": 0.75, "HSE06": 0.77, "PBEsol": 0.69}, "initial-state_part_in_r²SCAN_eV": 1.27, "final-state_part_in_r²SCAN_eV": -0.52}], "in_r²SCAN": {"bader_charge_without_and_with_the_hole_e": [2.38, 2.35], "species'_gain_of_bader_electrons_with_the_hole": 0.17, "correction_for_the_hole's_images_already_included_eV": 2.49}}, {"line": "N 1s", "atom": "N2", "which_is": "N in C11H24HfN3, bonded to H, 2 C and Hf", "atoms_like_it_with_itself": 1, "bond_lengths_ang": {"H": [1.02], "C": [1.47, 1.48], "Hf": [2.51]}, "hydrogen_bonds": ["donated to O, 2.20 Å from the H"], "height_over_the_clean_face's_outermost_heavy_atom_ang": -0.6, "binding_energy_eV": {"r²SCAN": 405.05, "HSE06": 405.11, "PBEsol": 405.07}, "shifts": [{"from": "free HfCp(NMe2)3's N bonded to 2 C and Hf (the mean of 3 such atoms, at 402.88 eV in r²SCAN, which lie from 402.71 to 402.98)", "eV": {"r²SCAN": 2.17, "HSE06": 2.24, "PBEsol": 1.99}, "initial-state_part_in_r²SCAN_eV": 2.26, "final-state_part_in_r²SCAN_eV": -0.09}], "in_r²SCAN": {"bader_charge_without_and_with_the_hole_e": [-1.17, -1.17], "species'_gain_of_bader_electrons_with_the_hole": 0.06, "correction_for_the_hole's_images_already_included_eV": 2.35}}, {"line": "C 1s", "atom": "C3", "which_is": "C in C11H24HfN3, bonded to 3 H and N", "atoms_like_it_with_itself": 6, "bond_lengths_ang": {"H": [1.1, 1.1, 1.1], "N": [1.46]}, "height_over_the_clean_face's_outermost_heavy_atom_ang": 0.2, "binding_energy_eV": {"r²SCAN": 290.43, "HSE06": 290.44, "PBEsol": 290.39}, "shifts": [{"from": "free HfCp(NMe2)3's C bonded to 3 H and N", "eV": {"r²SCAN": -0.32, "HSE06": -0.33, "PBEsol": -0.34}, "initial-state_part_in_r²SCAN_eV": 0.43, "final-state_part_in_r²SCAN_eV": -0.75}], "in_r²SCAN": {"bader_charge_without_and_with_the_hole_e": [0.39, -0.78], "species'_gain_of_bader_electrons_with_the_hole": 0.06, "range_of_the_like_atoms'_initial-state_shifts_from_this_one_eV": [-0.21, 0.61], "correction_for_the_hole's_images_already_included_eV": 2.41}}, {"line": "N 1s", "atom": "N4", "which_is": "N in C11H24HfN3, bonded to 2 C and Hf", "atoms_like_it_with_itself": 2, "bond_lengths_ang": {"C": [1.45, 1.46], "Hf": [2.05]}, "height_over_the_clean_face's_outermost_heavy_atom_ang": 1.2, "binding_energy_eV": {"r²SCAN": 402.8, "HSE06": 402.8, "PBEsol": 402.98}, "shifts": [{"from": "free HfCp(NMe2)3's N bonded to 2 C and Hf (the mean of 3 such atoms, at 402.88 eV in r²SCAN, which lie from 402.71 to 402.98)", "eV": {"r²SCAN": -0.08, "HSE06": -0.07, "PBEsol": -0.1}, "initial-state_part_in_r²SCAN_eV": 0.56, "final-state_part_in_r²SCAN_eV": -0.64}], "in_r²SCAN": {"bader_charge_without_and_with_the_hole_e": [-1.27, -1.2], "species'_gain_of_bader_electrons_with_the_hole": 0.1, "correction_for_the_hole's_images_already_included_eV": 2.47}}, {"line": "C 1s", "atom": "C5", "which_is": "C in C11H24HfN3, bonded to H, 2 C and Hf", "atoms_like_it_with_itself": 5, "bond_lengths_ang": {"H": [1.08], "C": [1.41, 1.41], "Hf": [2.5]}, "height_over_the_clean_face's_outermost_heavy_atom_ang": 3.1, "binding_energy_eV": {"r²SCAN": 290.17, "HSE06": 290.28, "PBEsol": 290.2}, "shifts": [{"from": "free HfCp(NMe2)3's C bonded to H, 2 C and Hf", "eV": {"r²SCAN": 0.24, "HSE06": 0.25, "PBEsol": 0.21}, "initial-state_part_in_r²SCAN_eV": 0.76, "final-state_part_in_r²SCAN_eV": -0.52}], "in_r²SCAN": {"bader_charge_without_and_with_the_hole_e": [-0.09, -1.26], "species'_gain_of_bader_electrons_with_the_hole": 0.09, "correction_for_the_hole's_images_already_included_eV": 2.57}}, {"line": "O 1s", "atom": "O6", "which_is": "surface O bonded to Si, and to Hf of the species", "atoms_like_it_with_itself": 1, "bond_lengths_ang": {"Si": [1.59], "species Hf": [2.05]}, "height_over_the_clean_face's_outermost_heavy_atom_ang": -0.6, "binding_energy_eV": {"r²SCAN": 536.29, "HSE06": 536.26, "PBEsol": 536.33}, "shifts": [{"from": "the substrate's own line", "eV": {"r²SCAN": -1.91, "HSE06": -1.91, "PBEsol": -1.83}, "initial-state_part_in_r²SCAN_eV": -1.25, "final-state_part_in_r²SCAN_eV": -0.66}], "in_r²SCAN": {"bader_charge_without_and_with_the_hole_e": [-1.5, -0.85], "correction_for_the_hole's_images_already_included_eV": 2.36}}], "agreement_of_the_functionals": {"shifts_whose_sign_they_agree_on": 5, "shifts_whose_sign_they_disagree_on": 0, "other_shifts_within_0.1_eV_of_zero_in_one_or_more": 1, "their_mean_span": "0.08 eV, or 9% of the shifts' mean size"}, "clean_face's_top_atoms'_binding_energies_in_r²SCAN_eV": ["O bonded to H and Si, 0.0 Å deep: 537.80", "O bonded to H and Si, 0.4 Å deep: 538.92", "O bonded to 2 Si, 2.8 Å deep: 538.15"], "structure": {"about": "In Å, with z along the outward normal. The atoms with lines are numbered, and the rest of the species and the slab's nearest atoms follow.", "cell_ang": [[12.048, 0.0, 0.0], [-0.184, 12.041, 0.0], [0.0, 0.0, 25.0]], "atoms": ["Hf1 0.00 0.00 0.00", "N2 1.79 0.80 -1.57", "C3 1.03 -2.68 -0.74", "N4 1.27 -1.59 0.19", "C5 -0.89 0.84 2.18", "O6 -1.04 0.75 -1.60", "H 1.24 1.37 -2.21", "C 0.46 0.47 2.41", "C 1.28 1.35 1.68", "C 0.44 2.27 1.00", "C -0.89 1.95 1.31", "H 0.79 -0.36 3.02", "H 2.36 1.33 1.65", "H 0.75 3.08 0.36", "H -1.77 2.46 0.93", "H -1.76 0.35 2.59", "C 2.39 -1.92 1.04", "H 1.95 -2.95 -1.29", "H 0.67 -3.58 -0.23", "H 0.27 -2.42 -1.48", "H 2.61 -1.11 1.74", "H 2.20 -2.83 1.63", "H 3.30 -2.11 0.46", "C 2.37 -0.31 -2.35", "C 2.90 1.66 -1.12", "H 1.59 -0.95 -2.74", "H 2.96 0.07 -3.20", "H 3.02 -0.89 -1.70", "H 3.53 1.95 -1.96", "H 2.52 2.56 -0.64", "H 3.51 1.10 -0.41", "C -3.04 -0.84 0.19", "N -1.67 -1.34 0.29", "C -1.61 -2.26 1.43", "H -3.33 -0.21 1.04", "H -3.17 -0.26 -0.73", "H -3.76 -1.67 0.16", "H -0.59 -2.63 1.56", "H -2.27 -3.12 1.27", "H -1.92 -1.79 2.37", "Si -1.84 1.93 -2.28", "H -1.86 -2.47 -0.81", "O 0.58 2.99 -3.54", "O -3.42 1.85 -2.01", "O -2.10 -3.31 -1.37", "O 0.43 0.40 -4.61", "O -5.96 1.52 -1.48", "O -1.68 1.88 -3.94", "O -1.22 3.41 -1.80", "H -5.96 1.83 -0.57", "O -6.11 -1.21 -1.07", "O 0.64 -2.28 -4.93", "Si -0.18 1.92 -4.54", "H -6.06 -0.26 -1.27", "O -4.64 -3.13 -2.28", "O -8.66 -5.48 -2.22", "O -7.20 -3.32 -2.23", "O -10.47 -4.66 -3.89", "Si 0.00 -0.90 -5.53", "O -6.22 -1.35 -3.69", "Si -0.24 4.22 -2.81", "Si -3.06 -3.39 -2.62", "Si -6.00 -2.22 -2.31", "O 0.94 5.21 -2.29"]}, "run_times": ["the ground state of a slab in VASP, in PBEsol and then r²SCAN and then HSE06, with its answer to a field (139 atoms): 1,895 s on 16 vCPUs (AMD EPYC).", "a core hole of a slab in VASP, in PBEsol and then r²SCAN and then HSE06, 6 runs (139 atoms): 656 to 1,083 s each on 16 vCPUs (AMD EPYC, Intel Xeon)."]}